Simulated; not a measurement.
{"formula": "TlBr", "space_group": "Pm-3m", "property": "the elastic constants, and the bulk, shear and Young's moduli", "method": {"name": "small strains, starting from the crystal as relaxed in revPBE", "program": "our DFT code", "run_in": "revPBE", "as_run": ["Our DFT code strained the relaxed crystal, in revPBE."], "in_general": "The cell is strained slightly along each independent direction, its atoms are relaxed, and the elastic constants are read from the stresses, in the ground state's own method and magnetic order. The moduli are Hill's means for a dense polycrystal at 0 K. They say how a perfect crystal gives at first, and nothing of when it yields or breaks. Our DFT code, VASP or ABINIT gives the forces and stresses, and our own scripts fit the constants to them. Outside our DFT code they also relax the atoms, and they correct VASP's stress for its cutoff."}, "notes": ["Our DFT code strained the relaxed crystal, in revPBE."], "caution": "Some of these results are doubtful; see the notes after them.", "structure": {"cell": {"a": 4.159}, "sites": [["Tl", "1a", 0, 0, 0], ["Br", "1b", 0.5, 0.5, 0.5]], "relaxed_in": "revPBE", "starting_structure": "a measured one from the Crystallography Open Database"}, "values": {"bulk_modulus_in_GPa": 14, "shear_modulus_in_GPa": 5, "Young's_modulus_in_GPa": 13}, "notes_on_the_results": {"notes": ["Elastic constants in GPa (atoms relaxed under strains of about 1%): C₁₁ = 30.1, C₁₂ = 6.6, C₄₄ = 2.3.", "A polycrystal, by Hill's mean: bulk modulus 14.4 GPa, shear modulus 4.7 GPa, Young's modulus 12.7 GPa, Poisson's ratio 0.35. The crystal is so anisotropic that the mean is only a rough guide, since Reuss's and Voigt's bounds put the shear modulus between 3.3 and 6.0 GPa."]}, "run_times": {"this_calculation": ["Our DFT code, revPBE relaxation in a fixed cell for the elastic constants, 2 runs (2 atoms, 256 k-points, 1 step): 1 to 2 s each on 4 vCPUs (Intel Xeon)."]}}